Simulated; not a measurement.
{"formula": "Ta4MoS8", "space_group": "P-3m1", "property": "relaxed structure and formation energy", "method": {"name": "r²SCAN+rVV10", "program": "dft", "known_error": "On layered crystals in our tests, it missed measured formation enthalpies by 0.08 eV per atom and volumes by 1.9% on average. Its competing phases and elements may have used any of our builds. Put on one zero, their energies agreed within 0.13 meV per atom in nine of ten, but about one magnetic run in fifty ended in another state."}, "notes": ["A learned potential took the relaxation's first steps, and DFT finished it. No distortion of lower symmetry was looked for, except any that an order of spins or orbitals brings, so the crystal may be unstable against one.", "The values with spin–orbit coupling rest on a further run, with no atom moved and the spins started along c. All the others leave it out.", "The hull is built from a list of measured and predicted phases of these elements, in the same method. Most of those were relaxed by a learned potential and then loosely by DFT, which in a few left the potential's cell as it was.", "In our tests the cohesive energies of 22 transition metals missed by 0.4 eV per atom on average, and a compound carries its elements' errors in proportion.", "The states at the Fermi level are averaged over about 0.1 eV.", "A label such as Ta1 counts that element's sites, in the structure's order.", "The formation energy is relative to bcc Ta, bcc Mo and orthorhombic S₈."], "caution": "Some of these results are doubtful; see the notes after them.", "values": {"formation_energy_eV_per_atom": -1.094, "energy_above_hull_meV_per_atom": 124, "cohesive_energy_eV_per_atom": 6.01, "band_gap_eV": 0.0, "states_at_fermi_level_per_eV_per_atom": 0.45, "unenhanced_sommerfeld_coefficient_mJ_per_K2_per_mol_of_atoms": 1.06, "density_g_per_cm3": 7.65, "volume_Å3_per_atom": 17.97, "magnetic_order": "ferromagnetic", "kind_of_order_is_decided_in_this_method": false, "formation_energy_with_spin_orbit_eV_per_atom": -1.089, "band_gap_with_spin_orbit_eV": 0.0, "states_at_fermi_level_with_spin_orbit_per_eV_per_atom": 0.44, "dimensions_of_bonding": 2, "is_polar": false, "nearest_neighbours_Å": {"Ta–S": 2.46, "Mo–S": 2.49}, "neighbours": {"Ta1": "6 S (3 at 2.46 and 3 at 2.48 Å), 1 Mo at 3.19 Å and 6 Ta at 3.30 Å [TaS₆ trigonal prism]", "Ta2": "6 S (3 at 2.46 and 3 at 2.47 Å) and 6 Ta at 3.30 Å [TaS₆ trigonal prism]", "Mo": "6 S at 2.49 Å, 2 Ta at 3.19 Å and 6 Mo at 3.30 Å [MoS₆ octahedron, angles 83 to 97°]", "S1": "3 Ta at 2.48 Å and 3 Mo at 2.49 Å", "S2, S3 and S4": "3 Ta at 2.46 to 2.47 Å"}, "lowest_mixture_of_other_formulas": [{"formula": "Ta3MoS6", "space_group": "P6_322", "share_of_atoms": 0.513, "formation_energy_eV_per_atom": -1.168, "structure_is_by_analogy": true}, {"formula": "Ta3S5", "space_group": "P1", "share_of_atoms": 0.41, "formation_energy_eV_per_atom": -1.266, "structure_is_by_analogy": true}, {"formula": "MoS2", "space_group": "P6_3/mmc", "share_of_atoms": 0.077, "formation_energy_eV_per_atom": -0.991, "structure_is_from": "the Materials Project"}], "energy_above_that_mixture_meV_per_atom": 101}, "structure": {"cell": {"a": 3.304, "c": 24.713}, "sites": [["Ta", "2c", 0, 0, 0.1289], ["Ta", "2c", 0, 0, 0.3766], ["Mo", "1a", 0, 0, 0], ["S", "2d", "1/3", "2/3", 0.0646], ["S", "2d", "1/3", "2/3", 0.1918], ["S", "2d", "1/3", "2/3", 0.5603], ["S", "2d", "1/3", "2/3", 0.6866]], "relaxed_in": "r²SCAN+rVV10", "before_relaxation": {"source": "a calculated one from the Materials Project", "space_group": "P-3m1", "cell": {"a": 3.323, "c": 25.41}, "sites": [["Ta", "2c", 0, 0, 0.1267], ["Ta", "2c", 0, 0, 0.3752], ["Mo", "1a", 0, 0, 0], ["S", "2d", "1/3", "2/3", 0.064], ["S", "2d", "1/3", "2/3", 0.1884], ["S", "2d", "1/3", "2/3", 0.5634], ["S", "2d", "1/3", "2/3", 0.6866]]}}, "notes_on_the_results": {"notes": ["Through its 6 S, Ta1 shares a face with 1 Mo, edges with 6 Ta, and corners with 6 Mo. Through its 6 S, Ta2 shares edges with 6 Ta. Through its 6 S, Mo shares faces with 2 Ta, edges with 6 Mo, and corners with 12 Ta.", "The strongest bonds, judged by their lengths, form layers, and the shortest contact between those is S–S at 3.54 Å.", "The crystal lies 124 meV per atom above another structure of this formula, one built by analogy with a form of CrNb₄S₈, in space group P6_3/mmc. That structure has a formation energy of −1.218 eV per atom and 18.0 Å³ per atom, and is listed with 26 atoms in its primitive cell. On its own mesh of k-points, that structure's gap is zero in r²SCAN+rVV10 (a full calculation may find another magnetic order, and a gap that differs by about 1 eV).", "The magnetic order is undecided, since the lowest states are too close to rank with confidence. DFT often gives a metal weak moments that the real one lacks, so this one's may not be real.", "The Ta ions lie on a symmetry axis and, by a rough count from the net moment, may have their d level partly filled. Uniform strains that split it led to no clearly lower state, but no run started from a Jahn–Teller distortion that alternates from ion to ion. So r²SCAN+rVV10 could have missed a gap that needs such a distortion, or an order of the orbitals or charges."]}, "run_times": {"relaxation_and_ground_state": ["The learned potential PET-MAD, first guess at the structure, which DFT may not use (13 atoms): 15 s on 4 vCPUs (Intel Xeon).", "r²SCAN+rVV10 single point, 3 runs (13 atoms): from 11 s (225 k-points, light settings) to 19 s (49 k-points, spin-polarised) on 4 vCPUs (Intel Xeon), summing to 48 s.", "r²SCAN+rVV10 single point, 15 runs (spin-polarised, light settings): from 4 s (13 atoms, 64 k-points) to 50 s (26 atoms, 144 k-points) on 16 vCPUs, summing to 4.2 min.", "r²SCAN+rVV10 relaxation, 5 runs (spin-polarised): from 16 s (13 atoms, 225 k-points, 7 steps) to 61 s (13 atoms, 450 k-points, 4 steps) on 16 vCPUs, summing to 3.4 min.", "r²SCAN+rVV10 single point, 2 runs (52 atoms, 72 k-points, spin-polarised, light settings): 84 s to 4.9 min each on 16 vCPUs.", "r²SCAN+rVV10 single point with band energies (13 atoms, 450 k-points, bands at 131 k-points, spin-polarised): 17 s on 16 vCPUs (AMD EPYC).", "r²SCAN+rVV10 single point with density of states (13 atoms, 144 k-points, 1,152-point k-mesh for the density of states, spin-polarised): 10 s on 16 vCPUs (AMD EPYC).", "r²SCAN+rVV10+SOC single point with density of states (13 atoms, 144 k-points, 1,152-point k-mesh for the density of states): 42 s on 16 vCPUs (Intel Xeon).", "Together these used 4.1 vCPU-hours."]}}